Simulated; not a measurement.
{"formula": "CrCoP2", "space_group": "Pmc2_1", "property": "electric field gradients and quadrupole couplings", "method": {"name": "r²SCAN", "program": "dft", "known_error": "In our tests on 74 crystals, none a known magnet or with a U, 83 quadrupole couplings lay typically 10% from the measured ones, but small ones can be far off, and in four salts with nearly degenerate d orbitals Fe's Mössbauer splittings were mostly 1.6 to 3 times too large."}, "notes": ["The gradients are for atoms at rest. Vzz is the tensor's principal value of largest size. A coupling is the size of eQVzz/h, for the isotope's tabulated quadrupole moment Q (Stone, IAEA, INDC(NDS)-0833, 2021). A site's number counts its element's sites in the structure's order.", "The gradients are those of the magnetic state, whose order, uneven filling of the orbitals or slight distortion can give a site a gradient or an asymmetry that the structure's symmetry forbids. Where it makes a site's atoms differ, the largest is given. An NQR line leaves out the hyperfine field of that order, which would split it.", "The remaining notes are on the crystal's structure and ground state.", "r²SCAN puts the magnetic metals Cr, Fe and Co too low in energy beside many of their compounds, so one that has been made can seem unstable, most of all where that element is among its competing phases.", "r²SCAN can give a metal moments that are too large, or that the real one lacks, and can choose the wrong order."], "caution": "Some of these results are doubtful; see the notes after them.", "structure": {"cell": {"a": 3.195, "b": 5.767, "c": 5.205}, "sites": [["Cr", "2a", 0, 0.0501, 0], ["Co", "2b", 0.5, 0.4504, 0.0031], ["P", "2a", 0, 0.3317, 0.3135], ["P", "2b", 0.5, 0.1884, 0.69]], "relaxed_in": "r²SCAN", "starting_structure": "a calculated one, made by putting other elements into a structure from the Materials Project or the Crystallography Open Database and relaxing it with the learned potential PET-OMat"}, "values": {"sites": {"Cr": {"Vzz_1e21_V_per_m2": 4.39, "asymmetry": 0.81, "isotope": "53Cr", "quadrupole_coupling_size_MHz": 15.9, "highest_NQR_line_MHz": 8.79}, "Co": {"Vzz_1e21_V_per_m2": 2.59, "asymmetry": 0.22, "Vzz_axis": "at 63° to its shortest bond (to P)", "isotope": "59Co", "quadrupole_coupling_size_MHz": 26.3, "highest_NQR_line_MHz": 5.62}, "P1": {"Vzz_1e21_V_per_m2": -5.23, "asymmetry": 0.21}, "P2": {"Vzz_1e21_V_per_m2": 4.36, "asymmetry": 0.73}}}, "ground_state": {"method": "r²SCAN", "program": "dft", "energy_above_hull_meV_per_atom": 33, "magnetic_order": "antiferromagnetic"}, "notes_on_the_results": {"notes": ["By Löwdin's projections, Co's d orbitals hold 8.00 electrons, and dxy + dx²−y² − (dxz + dyz)/2 − dz² is +0.09, with z along the axis of Vzz. These counts move charge from anions to cations, so they compare only between sites with like neighbours, and to about 0.03 electron. A positive imbalance makes Vzz more positive, but uneven p orbitals, which aren't counted, often outweigh it.", "At Cr, P1 and P2, a coarser mesh of k-points may change the gradient by up to a quarter, or by 0.04 × 10²¹ V/m² where it is small.", "Where the asymmetry is near 1, Vzz's sign and axis say little."]}, "run_times": {"this_property": ["r²SCAN single point with electric field gradients, 2 runs (16 atoms, spin-polarised): 38 s (504 k-points) and 81 s (960 k-points) on 16 vCPUs (AMD EPYC).", "r²SCAN single point (16 atoms, 504 k-points, spin-polarised): 48 s on 16 vCPUs (AMD EPYC).", "Together these used 45 vCPU-minutes."]}}